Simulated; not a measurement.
{"material": "AuSn₄ with Fe on 2 of 4 Au sites and Bi on 8 of 16 Sn sites", "family": "alloyed compounds of solder joints and wire bonds", "design": {"compound": "AuSn4", "pad_additive": "Fe", "pad_percent": 50, "solder_additive": "Bi", "solder_percent": 50}, "formula": "AuFeSn4Bi4", "started_from": "a measured structure of the plain compound (Journal of the Less Common Metals, 1984; Crystallography Open Database 1510307)", "space_group_of_that_start": "Aea2", "method": "r²SCAN, at 0 K, with the cell and atoms relaxed and without spin–orbit coupling", "check_against_measurements": {"summary": "For plain compounds the change of volume passed its check against diffraction, where differences between two missed by 1.6 percentage points (root mean square, 106 crystals), or 2.1 for those of Fe and Co (19). So did an additive's effect on it in alloys without Fe or Co, missing by 0.8 in 10 series. The heat was compared with calorimetry on 52 crystals, and on 11 additions, whose effects it missed by 3.7 kJ for each mole of atoms, against a bar of 2.5, and the energy above rivals is unchecked.", "properties": {"change of volume": {"bar": "missed, with an error in an additive's effect of 1.01 percentage points in alloys with Fe or Co, the only ones that missed, against a bar of 1 and 1.7 for predicting no change", "least_change_taken_as_resolved": "2.2 percentage points"}, "heat of reaction": {"bar": "missed, with an error in a change of 11 kJ for each mole of atoms, against a bar of 8 and 27 for predicting no change", "least_change_taken_as_resolved": "11.1 kJ/mol of atoms"}}}, "caution": "Some of these results are doubtful; see the notes after them.", "volume_change_on_forming_from_the_solid_elements_percent": -7.25, "heat_of_formation_kJ_per_mole_of_atoms": 9.65, "energy_above_its_rivals_kJ_per_mole_of_atoms": 14.61, "rivals_lowest_mixture_by_shares_of_the_atoms": {"Fe": 0.1, "Sn": 0.2, "Bi": 0.4, "AuSn2": 0.3}, "largest_move_of_an_atom_on_relaxing_angstrom": 0.26, "largest_strain_of_the_cells_shape_percent": 1.7, "passes_the_test_of_stability": false, "test_of_stability": "On relaxing, no atom moves by over 0.6 Å and the cell's shape strains by at most 12%. The crystal also lies at most 5 kJ for each mole of atoms above its rivals, or, if the compound without additives already lies above its own rivals, at most 5 kJ more than that.", "volume_cubic_angstrom_per_atom": 26.617, "density_g_per_cm3": 9.755, "structure_before_relaxing": {"cell_angstrom": [[6.6141, 0.0, 0.0], [0.0, 6.6181, 0.0], [0.0, -3.3091, 5.9452]], "symbols": ["Au", "Fe", "Bi", "Sn", "Bi", "Sn", "Bi", "Sn", "Bi", "Sn"], "fractional_positions": [[0.0, 0.0, 0.0], [0.5, 0.5, 0.0], [0.8361, 0.7813, 0.2416], [0.1639, 0.4603, 0.2416], [0.6639, 0.2813, 0.2416], [0.3361, 0.9603, 0.2416], [0.8312, 0.1949, 0.7182], [0.1688, 0.5233, 0.7182], [0.6688, 0.6949, 0.7182], [0.3312, 0.0233, 0.7182]]}, "structure_after_relaxing": {"cell_angstrom": [[6.6923, 0.0008, 0.0049], [0.0008, 6.6348, 0.0985], [0.004, -3.2296, 5.9466]], "symbols": ["Au", "Fe", "Bi", "Sn", "Bi", "Sn", "Bi", "Sn", "Bi", "Sn"], "fractional_positions": [[0.02199, -0.00788, -0.01586], [0.49246, 0.49179, -0.0162], [0.82908, 0.76501, 0.23772], [0.1812, 0.44508, 0.23686], [0.64564, 0.28105, 0.2325], [0.33587, 0.91729, 0.23218], [0.82961, 0.2191, 0.73022], [0.1817, 0.53907, 0.7309], [0.64621, 0.70259, 0.73512], [0.33627, 0.0665, 0.73575]]}, "additives_sites": "One ordered arrangement, the lowest that the learned potential PET-MAD found on relaxing candidates. It also gave the starting volume.", "moments_from_a_parallel_start_bohr_magnetons": [-0.02, 2.57, -0.04, -0.02, -0.04, -0.03, -0.04, -0.02, -0.04, -0.03], "notes_on_the_results": {"warnings": "The compound is in the lowest of the ordered structures that were tried, which isn't always the one that is known, and it may form only when hot or under pressure. Most measured compounds of Cu, Ni, Fe and Co give out more heat than is calculated, so a positive heat needn't mean that one doesn't form. The rivals are the elements and a list of binary compounds, calculated in the same way, with no solid solutions or ternary compounds. Phonons aren't tested. A second relaxation, from small moments on Fe, didn't settle, so a lower state of that kind isn't ruled out."}, "run_times": ["search of arrangements with the learned potential PET-MAD (20 atoms): 144 s on 16 vCPUs (AMD EPYC).", "r²SCAN relaxation of the cell, 2 runs (10 atoms): 719 to 3,361 s each on 16 vCPUs (AMD EPYC).", "r²SCAN relaxation of the cell, with no result: 986 s on 16 vCPUs (AMD EPYC)."]}